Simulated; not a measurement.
{"formula": "CsCoF6", "space_group": "C2/m", "property": "effective masses", "method": {"name": "r²SCAN+U without spin–orbit coupling or phonons, as the bare bands' conductivity masses, averaged over each edge's carriers at 300 K", "program": "The DFT code and BoltzTraP2 26.3.1"}, "notes": ["A carrier's mass is the harmonic mean over directions.", "The distance to the next band is the least at one k-point, among the states within 0.1 eV of the edge.", "The masses are averaged over magnetic domains.", "The moments are held in their order, which a real crystal may have lost at 300 K. Another order, even of nearly the same energy, can halve or double a heavy mass.", "Values are capped at 50 mₑ. A heavier mass is only rough, and the interpolation's noise can make it far too light.", "These masses can depend strongly on the U, and with the same U two codes differed by a quarter in one of our tests. Real carriers in such a crystal may hop as small polarons, which are left out.", "The remaining notes are on the crystal's structure and ground state.", "In our tests on five chlorides and bromides, the gap in r²SCAN with a U was up to 1.5 eV too narrow. We have tested no fluoride, whose gap may be several eV too narrow.", "r²SCAN+U can choose the wrong magnetic order, or give one to a crystal that really has none.", "With a U, an order of the d orbitals can distort a crystal far more than it really does."], "caution": "Some of these results are doubtful; see the notes after them.", "values": {"electron_mass_mₑ": "over 50", "electron_masses_by_direction_mₑ": {"at 18° from c": "over 50", "along b": "over 50", "at 18° from the normal to the bc plane": "over 50"}, "electron_density_of_states_mass_mₑ": 26, "effective_density_of_conduction_states_at_300_K_per_cm3": 3.3e+21, "distance_to_the_next_conduction_band_of_its_spin_eV": 0.06, "hole_mass_mₑ": 41, "hole_masses_by_direction_mₑ": {"at 7° from a": 26, "along b": 46, "at 7° from the normal to the ab plane": "over 50"}, "hole_density_of_states_mass_mₑ": 21, "effective_density_of_valence_states_at_300_K_per_cm3": 2.5e+21, "distance_to_the_next_valence_band_of_its_spin_eV": 0.09}, "structure": {"cell": {"a": 9.983, "b": 5.535, "c": 6.098, "beta": 125.09}, "sites": [["Cs", "2a", 0, 0, 0], ["Co", "2d", 0, 0.5, 0.5], ["F", "4i", 0.4154, 0, 0.6864], ["F", "8j", 0.1398, 0.2778, 0.7102]], "relaxed_in": "r²SCAN+U (U = 2.3 eV on Co)", "starting_structure": "a calculated one, made by putting other elements into a structure from the Materials Project or the Crystallography Open Database and relaxing it with the learned potential PET-OMat"}, "ground_state": {"method": "r²SCAN+U", "program": "dft", "energy_above_hull_meV_per_atom": 0, "magnetic_order": "antiferromagnetic"}, "notes_on_the_results": {"notes": ["Electrons: 78 mₑ at 18° from c, 280 along b and 290 at 18° from the normal to the bc plane, with a harmonic mean of 150. Their density-of-states mass, with all bands and valleys, is 26.0 mₑ. At the edge's own wavevector, the next band of its spin lies 0.13 eV higher. Among the states within 0.1 eV of the edge, that vertical distance falls to about 0.06 eV.", "Holes: 25.7 mₑ at 7° from a, 45.6 along b and 85 at 7° from the normal to the ab plane, with a harmonic mean of 41.3. Their density-of-states mass, with all bands and valleys, is 21.2 mₑ. At the edge's own wavevector, the next band of its spin lies 0.21 eV lower. Among the states within 0.1 eV of the edge, that vertical distance falls to about 0.09 eV.", "HSE06 puts a band edge in another valley, so the masses may differ from these.", "The gap of these bands, 1.44 eV, is well under HSE06's, 3.07, but HSE06 can overstate the gaps of such compounds, so either may be the nearer.", "The magnetic cell is twice as large as the crystal's primitive cell. That folds the bands, so the next band can be the same one, brought from another wavevector.", "The remaining notes are on the crystal's structure and ground state.", "The crystal's relaxation began in space group R-3m with 8 atoms in the primitive cell, and didn't keep that symmetry."], "on_the_method": {"known_error": "We have no test on magnets or on bands as narrow as its electrons' and holes', whose masses depend strongly on the functional and the U, and whose real carriers often hop as small polarons."}}, "run_times": {"this_property": ["r²SCAN+U single point with band energies, 5 runs (16 atoms, 144 k-points, spin-polarised): from 17 s (bands at 1 k-point) to 1.7 min (bands at 320 k-points) on 16 vCPUs, summing to 4.9 min.", "BoltzTraP2, band interpolation and Boltzmann transport (16 atoms, 16 bands, 121 irreducible k-points): 9 s on 4 vCPUs (AMD EPYC).", "Together these used 79 vCPU-minutes."]}}